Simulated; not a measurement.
{"formula": "NaBrO3", "space_group": "P2_13", "property": "relaxed structure and ground state", "method": {"name": "PBE", "program": "dft", "in_general": "The crystal is relaxed with density functional theory in a plane-wave PAW code, using PBE, a GGA functional, with spin. DFT starts from a learned potential's guess (PET-MAD or PET-OMat) where that lies near the starting structure, and from the starting structure too where the guess goes far. A few collinear magnetic orders are tried wherever a moment survives, and the relaxation keeps the starting symmetry unless such an order lowers it. All this is at 0 K, for perfectly ordered crystals, without zero-point energy, spin–orbit coupling, a Hubbard U or long-range dispersion forces."}, "structure": {"cell": {"a": 6.83}, "sites": [["Na", "4a", 0.0766, 0.0766, 0.0766], ["Br", "4a", 0.4072, 0.4072, 0.4072], ["O", "12b", 0.0072, 0.2121, 0.4013]], "relaxed_in": "PBE", "starting_structure": "a measured one from the Crystallography Open Database", "before_relaxation": {"space_group": "P2_13", "cell": {"a": 6.707}, "sites": [["Na", "4a", 0.0775, 0.0775, 0.0775], ["Br", "4a", 0.4067, 0.4067, 0.4067], ["O", "12b", 0.0085, 0.2118, 0.4036]]}}, "values": {"volume_Å3_per_atom": 15.93, "density_g_per_cm3": 3.15, "formation_energy_eV_per_atom": -0.573, "band_gap_eV": 4.57, "least_direct_gap_eV": 4.57, "magnetic_order": "none"}, "measured": ["Measured at an unlisted temperature: a = 6.707 Å (Abrahams and Bernstein, Acta Crystallographica B 33, 3601, 1977; COD 2106225). The relaxed volume is 5.6% larger. In the measured cell, the relaxed fractional coordinates put every atom within 0.02 Å of its measured place."], "notes_on_the_results": {"notes": ["Relaxed NaBrO₃: space group P2_13, 20 atoms in the primitive cell, 15.93 Å³ per atom, 3.15 g/cm³", "Neighbours: Na has 6 O (3 at 2.45 and 3 at 2.56 Å) [NaO₆ octahedron, angles 82 to 106°]. Br has 3 O at 1.69 Å [BrO₃ trigonal pyramid]. O has 1 Br at 1.69 Å and 2 Na at 2.45 and 2.56 Å.", "Formation energy: −0.573 eV per atom, from bcc Na (space group Im-3m), solid Br₂ (space group Cmce) and O₂ molecules.", "Magnetism: no moments survive from a start with parallel spins.", "Band gap (PBE): 4.57 eV, direct, at a point near k = (0.4, 0, 0). Here k is in the reciprocal axes of the conventional cell."]}, "run_times": {"this_calculation": ["PBE single point, 2 runs (20 atoms): 11 s (32 k-points, spin-polarised) and 16 s (128 k-points) on 4 vCPUs.", "PBE relaxation (20 atoms, 32 k-points, 6 steps): 30 s on 4 vCPUs (AMD EPYC).", "PBE single point with band energies, 2 runs (20 atoms, 32 k-points): 35 s (bands at 22 k-points) and 46 s (bands at 32 k-points) on 4 vCPUs (AMD EPYC).", "Together these used 9.2 vCPU-minutes."]}}